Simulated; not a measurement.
{"property": "segregation of a dopant, solute or vacancy to a planar fault", "host": "Zr", "host_structure": "hcp", "fault": "I2 stacking fault on (0 0 0 1)", "guest": "Cd on a site of Zr", "series": ["Guests on sites of Zr at the I2 stacking fault on (0 0 0 1) in hcp Zr"], "definition": "A segregation energy is that of the cell with the guest at a site, less that with it at the reference, 11.6 Å from the fault's middle. A negative one means that the fault binds the guest.", "method": "r²SCAN, with plane waves and PAW, in a fixed periodic cell of 120 sites, in which the faults lie 26 Å apart and the guest 11.2 Å from its images. The learned potential PET-MAD, which knows no charge, relaxed 12 starts, with the guest or its neighbours pushed off each site. r²SCAN relaxed every atom, from each ideal site, keeping each start's symmetry. The plane waves faded out smoothly about a cutoff of 390 eV, with Gaussian smearing of 0.2 eV, and energies are taken to zero width. It was relaxed on 3×3×1 k-points, and its energy is on 6×6×2. The DFT code's search for lower electronic states ran on each final structure, on the coarser mesh, and included magnetic ones. PBEsol and RPBE repeated the main sites as single points on r²SCAN's structures, at 300 and 300 eV. The structures were scaled by 0.986 for PBEsol and 1.007 for RPBE, which brings the pure host to that functional's own volume. There is no spin–orbit coupling, and no vibration or temperature. Neighbours are listed out to 3.89 Å, or to 1.22 times the nearest one's distance if that is more.", "known_errors": "No segregation energy has been checked directly. The changes that they imply in an intrinsic fault's energy missed their check against four measured alloys of Cu and Ag, with 5 to 10% of solute: all fell, as measured, but the median error was 75% (8 mJ/m²), and the three of Cu fell too far. Wider or longer cells, or denser k-meshes, moved the energies of ten substitutional solutes in nonmagnetic elemental metals by 0.005 eV (5%) on average, and at most by 0.02. Larger cells weren't tried in compounds. A search with three times the starts and no symmetry changed one of 13 cases drawn at random, none of them an interstitial, by over 0.01 eV. That was Ni in TiN, by 0.06, which can leave its site in several directions. A metal's expansion is an estimate, corrected by the finer mesh's stress and a guessed stiffness, and can differ by 0.05 Å from its relaxed structure's.", "segregation_energy_on_the_site_nearest_the_fault's_middle_eV": {"r2SCAN": -0.163, "PBEsol": -0.074, "RPBE": -0.13}, "agreement": "The methods agree on the sign. They span 0.089, or 73% of their mean size.", "lowest_site_near_the_fault": {"height_ang": -3.88, "segregation_energy_eV": {"r2SCAN": -0.182, "PBEsol": -0.12, "RPBE": -0.142}}, "sites": [{"height_ang": -1.29, "segregation_energy_eV": {"r2SCAN": -0.163, "PBEsol": -0.074, "RPBE": -0.13}, "r2SCAN": {"without_the_guest": {"stacking": "cubic", "neighbours_ang": "6 Zr at 3.195, 6 Zr at 3.245"}, "neighbours_ang": "5 Zr at 3.192, 1 Zr at 3.202, 4 Zr at 3.231, 2 Zr at 3.235", "move_off_the_site_ang": 0.01, "segregation_on_the_coarser_mesh_eV": -0.22}}, {"height_ang": -3.88, "segregation_energy_eV": {"r2SCAN": -0.182, "PBEsol": -0.12, "RPBE": -0.142}, "r2SCAN": {"without_the_guest": {"stacking": "hexagonal", "neighbours_ang": "6 Zr at 3.195, 6 Zr at 3.245"}, "neighbours_ang": "3 Zr at 3.166, 3 Zr at 3.177, 6 Zr at 3.241", "move_off_the_site_ang": 0.01, "segregation_on_the_coarser_mesh_eV": -0.22}}, {"height_ang": -9.04, "segregation_energy_eV": {"r2SCAN": 0.017}, "r2SCAN": {"without_the_guest": {"stacking": "hexagonal", "neighbours_ang": "6 Zr at 3.185, 6 Zr at 3.245"}, "neighbours_ang": "5 Zr at 3.165, 1 Zr at 3.169, 6 Zr at 3.226", "move_off_the_site_ang": 0.01, "segregation_on_the_coarser_mesh_eV": 0.006}}, {"height_ang": -11.62, "role": "the reference", "stands_at_eV": 0.0, "r2SCAN": {"without_the_guest": {"stacking": "hexagonal", "neighbours_ang": "6 Zr at 3.187, 6 Zr at 3.245"}, "neighbours_ang": "6 Zr at 3.168, 6 Zr at 3.224", "move_off_the_site_ang": 0.0}}], "change_in_the_fault's_energy_for_each_percent_of_those_sites_mJ_per_m2": {"about": "It's an estimate for dilute guests spread at random, with no segregation. One part sums the energies on the 4 atomic planes of Zr nearest the fault, and is uncertain by about 1.2, from the reference alone. The other is from the clean fault's energies in the DFT code under biaxial strains of ±2%, as each per cent changes the lattice by −0.059%, taken as alike along all axes.", "r2SCAN": -12.6, "its_parts": {"from_the_sites": -12.1, "from_the_lattice": -0.5}}, "relaxation_volume_at_the_reference_from_the_cell's_pressure_r2SCAN_ang3": -4.2, "clean_fault_r2SCAN": {"energy_mJ_per_m2": 286, "expansion_along_the_normal_ang": 0.04, "volume_for_each_site_ang3": 23.54}, "perfect_crystal_r2SCAN": {"space_group": "P6_3/mmc (194)", "unstrained_cell_to_which_the_indices_refer": {"a_ang": 3.245, "b_ang": 3.245, "c_ang": 5.155, "alpha": 90.0, "beta": 90.0, "gamma": 120.0}, "bulk_modulus_at_fixed_shape_and_sites_GPa": 95}, "structures_r2SCAN": {"about": "The atoms are those nearest the guest, in Å from it, with z along the fault's normal.", "cell_ang": [[9.734, -5.62, 0.0], [0.0, 11.24, 0.0], [-1.622, -0.937, 25.819]], "at_a_height_of_-1.29_ang": ["Cd 0.000 0.000 0.000", "Zr 1.600 -0.927 -2.601", "Zr -0.003 1.849 -2.601", "Zr 0.009 -1.870 2.587", "Zr -1.615 0.943 2.587", "Zr -1.605 -0.927 -2.600", "Zr 1.634 0.944 2.587", "Zr 1.611 2.799 -0.009", "Zr 3.229 -0.005 -0.009", "Zr -1.619 -2.799 -0.008", "Zr -3.233 -0.003 -0.008", "Zr 1.617 -2.802 -0.009", "Zr -1.617 2.802 -0.009", "Zr -3.274 -1.890 2.605", "Zr 3.267 1.886 -2.626", "Zr -0.001 -3.774 -2.628", "Zr -3.269 1.886 -2.628", "Zr 3.292 -1.889 2.603", "Zr 0.010 3.795 2.603", "Zr 0.001 0.001 -5.138", "Zr -1.610 -0.930 5.158", "Zr 1.627 -0.930 5.157", "Zr 0.008 1.874 5.157", "Zr -1.619 -4.659 2.572", "Zr -4.844 0.928 2.572", "Zr 1.639 -4.659 2.572", "Zr -3.216 3.749 2.572", "Zr 4.849 -0.933 -2.586", "Zr 1.617 4.665 -2.586", "Zr 3.230 -3.737 -2.587"], "at_the_reference": ["Cd 0.000 0.000 0.000", "Zr 1.614 -0.932 2.561", "Zr 0.000 1.864 2.561", "Zr 1.613 -0.932 -2.562", "Zr 0.000 1.863 -2.562", "Zr -1.616 -0.933 2.561", "Zr -1.614 -0.932 -2.562", "Zr 1.646 2.772 -0.003", "Zr 3.224 0.040 -0.003", "Zr -1.577 -2.812 -0.003", "Zr -3.224 0.040 -0.003", "Zr 1.578 -2.813 -0.003", "Zr -1.647 2.773 -0.003", "Zr 3.265 1.885 2.597", "Zr -0.001 -3.770 2.596", "Zr -3.266 1.885 2.596", "Zr 3.264 1.885 -2.599", "Zr 0.000 -3.770 -2.599", "Zr -3.265 1.885 -2.599", "Zr -0.002 -0.001 5.086", "Zr 0.002 0.001 -5.095", "Zr -4.848 -0.918 2.574", "Zr -3.219 -3.740 2.574", "Zr 3.218 -3.740 2.576", "Zr 4.847 -0.917 -2.577", "Zr -1.631 4.657 2.576", "Zr 1.629 4.657 -2.577", "Zr 3.218 -3.740 -2.578", "Zr -1.630 4.657 -2.578", "Zr -4.840 -2.794 -0.004"]}, "run_times": ["r²SCAN relaxation of the perfect crystal, in the DFT code (2 atoms): 15 s on 8 vCPUs (AMD EPYC).", "r²SCAN relaxation of a fault, with single points of it and of the perfect crystal, in the DFT code (10 atoms): 122 s on 16 vCPUs (AMD EPYC).", "a search of a guest's sites and forms on the learned potential PET-MAD (120 atoms): 33 s on 16 vCPUs (AMD EPYC).", "r²SCAN runs of the wide cell without a guest, in the DFT code, 2 runs (120 atoms): 129 to 317 s each on 16 vCPUs (AMD EPYC 9755, Intel Xeon).", "r²SCAN relaxation and single point of a guest at one site, in the DFT code, 4 runs (120 atoms): 1,315 to 2,758 s each on 16 vCPUs (AMD EPYC, AMD EPYC 9755, Intel Xeon, Intel Xeon 6975P-C).", "PBEsol search for the perfect crystal's volume, in the DFT code (2 atoms): 27 s on 8 vCPUs (Intel Xeon).", "PBEsol single points on r²SCAN's structures, in the DFT code, 3 runs (120 atoms): 613 to 686 s each on 16 vCPUs (AMD EPYC 9755).", "RPBE search for the perfect crystal's volume, in the DFT code (2 atoms): 25 s on 8 vCPUs (Intel Xeon).", "RPBE single points on r²SCAN's structures, in the DFT code, 3 runs (120 atoms): 604 to 918 s each on 16 vCPUs (AMD EPYC 9755, Intel Xeon Platinum 8488C)."]}